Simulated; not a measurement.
{"formula": "Ca2Ni3Ge2", "space_group": "Pmma", "property": "plasma frequency and Fermi velocity", "method": {"name": "r²SCAN", "program": "The DFT code and BoltzTraP2 26.3.1", "known_error": "In our tests on 28 metals, its plasma frequencies missed the measured ones by 13% in the median and were mostly too high, most of all in the magnets Fe and FeSn, at 1.7 and 2.6 times the measured."}, "notes": ["BoltzTraP2 interpolated the bands from 390 irreducible k-points. The sums over the Fermi surface are at 300 K, without spin–orbit coupling. The plasma frequency is Drude's, unscreened. All electrons are taken to have one mean free path λ, which isn't calculated. Correlations that make electrons heavier are left out."], "structure": {"cell": {"a": 8.975, "b": 3.975, "c": 6.99}, "sites": [["Ca", "2a", 0, 0, 0], ["Ca", "2f", 0.25, 0.5, 0.3304], ["Ni", "2e", 0.25, 0, 0.6828], ["Ni", "4j", 0.0744, 0.5, 0.6525], ["Ge", "2c", 0, 0, 0.5], ["Ge", "2f", 0.25, 0.5, 0.8961]], "relaxed_in": "r²SCAN", "starting_structure": "a calculated one from the Materials Project"}, "values": {"plasma_frequency_eV": 2.88, "rms_fermi_velocity_1e5_m_per_s": 3.17, "resistivity_times_mean_free_path_1e-16_ohm_m2": 20.6, "lowest_plasma_frequency_eV": 1.17, "highest_plasma_frequency_eV": 3.77, "resistivity_times_mean_free_path_along_best_axis_1e-16_ohm_m2": 12.9, "resistivity_times_mean_free_path_along_worst_axis_1e-16_ohm_m2": 74.6}, "ground_state": {"method": "r²SCAN", "program": "dft", "energy_above_hull_meV_per_atom": 0, "magnetic_order": "none"}, "notes_on_the_results": {"notes": ["The plasma frequency is 3.77 eV along b, 3.05 along a and 1.17 along c, with a root mean square of 2.88. On their own k-mesh, these sums have 0.56 states per eV and atom at the Fermi level.", "The resistivity times λ is 12.9 × 10⁻¹⁶ Ω m² along b, 18.4 along a and 74.6 along c, with a harmonic mean of 20.6."]}, "run_times": {"this_property": ["r²SCAN single point with band energies, 5 runs (14 atoms, 168 k-points): from 12 s (bands at 65 k-points) to 25 s (bands at 320 k-points) on 16 vCPUs (AMD EPYC), summing to 1.7 min.", "BoltzTraP2, band interpolation and Boltzmann transport, 3 runs (14 atoms, 8 bands): from 3 s (65 irreducible k-points) to 4 s (390 irreducible k-points) on 4 vCPUs (AMD EPYC), summing to 11 s.", "Together these used 28 vCPU-minutes."]}}